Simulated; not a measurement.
{"formula": "Am4O3Br4", "space_group": "Pmm2", "property": "electric field gradients and quadrupole couplings", "method": {"name": "r²SCAN+rVV10", "program": "dft", "known_error": "In our tests on 74 crystals, none a known magnet or with a U, 83 quadrupole couplings lay typically 10% from the measured ones, but small ones can be far off, and in four salts with nearly degenerate d orbitals Fe's Mössbauer splittings were mostly 1.6 to 3 times too large."}, "notes": ["The gradients are for atoms at rest. Vzz is the tensor's principal value of largest size. A coupling is the size of eQVzz/h, for the isotope's tabulated quadrupole moment Q (Stone, IAEA, INDC(NDS)-0833, 2021). A site's number counts its element's sites in the structure's order.", "Spin–orbit coupling is left out, which can move the gradients at and beside Am. In our tests it moved some heavy elements' by next to nothing, and Bi's in Bi₂Se₃ by over half.", "The gradients are those of the magnetic state, whose order, uneven filling of the orbitals or slight distortion can give a site a gradient or an asymmetry that the structure's symmetry forbids. Where it makes a site's atoms differ, the largest is given. An NQR line leaves out the hyperfine field of that order, which would split it.", "The remaining notes are on the crystal's structure and ground state.", "Nearly all the compounds of Am from which the hull is built are copies of like elements' compounds, so a missing competing phase is likelier than usual.", "A partly filled 5f shell has several states in r²SCAN, and a calculation can end in one that is up to 0.1 eV per atom above the lowest, with another gap and another ranking of the magnetic orders. In our tests, r²SCAN's volumes for metals with moments on americium ran from 4 to 15% too large. In our tests against measurement, r²SCAN bound trivalent americium too weakly, by about 0.8 eV for each Am atom, and tetravalent by 0.4. So it can make americium divalent where it really isn't.", "The ground state's moments on americium are the spins alone, without the orbital moments that spin–orbit coupling brings. In trivalent americium, the usual kind, the orbital moment cancels the spin, so americium may really have no moment.", "DFT can miss strong correlation in the 5f bands of americium, so the real states at the Fermi level may be quite different.", "Without a U, r²SCAN+rVV10 can turn an insulating oxide or halide with moments into a metal.", "r²SCAN+rVV10 can give a metal moments that are too large, or that the real one lacks, and can choose the wrong order."], "caution": "Some of these results are doubtful; see the notes after them.", "structure": {"cell": {"a": 3.91, "b": 7.8, "c": 8.052}, "sites": [["Am", "1a", 0, 0, 0], ["Am", "1b", 0, 0.5, 0.0439], ["Am", "2h", 0.5, 0.2478, 0.6949], ["O", "1c", 0.5, 0, 0.8452], ["O", "2g", 0, 0.2777, 0.8563], ["Br", "1a", 0, 0, 0.5039], ["Br", "1b", 0, 0.5, 0.5023], ["Br", "2h", 0.5, 0.2478, 0.2002]], "relaxed_in": "r²SCAN+rVV10", "starting_structure": "a guess, made by putting other elements into another crystal's structure, with its cell estimated from like compounds, by learned potentials and a fit to DFT's volumes"}, "values": {"sites": {"Am1": {"Vzz_1e21_V_per_m2": null}, "Am2": {"Vzz_1e21_V_per_m2": null}, "Am3": {"Vzz_1e21_V_per_m2": null}, "O1": {"Vzz_1e21_V_per_m2": 0.15, "asymmetry": 0.95, "isotope": "17O", "quadrupole_coupling_size_MHz": 0.093, "highest_NQR_line_MHz": 0.025}, "O2": {"Vzz_1e21_V_per_m2": -1.36, "asymmetry": 0.16, "isotope": "17O", "quadrupole_coupling_size_MHz": 0.842, "highest_NQR_line_MHz": 0.251}, "Br1": {"Vzz_1e21_V_per_m2": -4.38, "asymmetry": 0.25, "Vzz_axis": "along c", "isotope": "79Br", "quadrupole_coupling_size_MHz": 32.7, "highest_NQR_line_MHz": 16.5}, "Br2": {"Vzz_1e21_V_per_m2": 3.13, "asymmetry": 0.39, "Vzz_axis": "along a", "isotope": "79Br", "quadrupole_coupling_size_MHz": 23.4, "highest_NQR_line_MHz": 12.0}, "Br3": {"Vzz_1e21_V_per_m2": -5.64, "asymmetry": 0.97, "Vzz_axis": "at 78° to its shortest bond (to Am)", "isotope": "79Br", "quadrupole_coupling_size_MHz": 42.1, "highest_NQR_line_MHz": 24.1}}}, "ground_state": {"method": "r²SCAN+rVV10", "program": "dft", "energy_above_hull_meV_per_atom": 13, "magnetic_order": "ferromagnetic", "kind_of_order_is_decided_in_this_method": false}, "notes_on_the_results": {"notes": ["In 10²¹ V/m², Vzz comes out as +28.6 (asymmetry 0.48) at Am1, −44.3 (asymmetry 0.87) at Am2 and +36.2 (asymmetry 0.61) at Am3. That isn't given as a value, since the f shell may be partly filled, and this calculation can't be relied on for which of its orbitals are filled.", "By Löwdin's projections, Br1's p orbital along the axis of Vzz holds 1.79 electrons, and the two across it 1.75 each on average; Br2's p orbital along the axis of Vzz holds 1.76 electrons, and the two across it 1.78 each on average; Br3's p orbital along the axis of Vzz holds 1.79 electrons, and the two across it 1.74 each on average. These counts move charge from anions to cations, so they compare only between sites with like neighbours, and to about 0.03 electron. In our tests an imbalance of under 0.2 electron followed the gradient poorly.", "At O1 and O2, a coarser mesh of k-points may change the gradient by up to a quarter, or by 0.04 × 10²¹ V/m² where it is small.", "Where the asymmetry is near 1, Vzz's sign and axis say little.", "The remaining notes are on the crystal's structure and ground state.", "The magnetic order is undecided, since the lowest states are too close to rank with confidence.", "Spin–orbit coupling takes the ground state's density of states at the Fermi level from 0.63 to 0.92 per eV per atom. So large a change may come from a sharp peak, and is then unreliable."]}, "run_times": {"this_property": ["r²SCAN+rVV10 single point with electric field gradients, 2 runs (11 atoms, spin-polarised): 2.1 min (336 k-points) and 4.6 min (784 k-points) on 16 vCPUs (Intel Xeon).", "r²SCAN+rVV10 single point (11 atoms, 400 k-points, spin-polarised): 2.8 min on 16 vCPUs (Intel Xeon).", "Together these used 2.5 vCPU-hours."]}}